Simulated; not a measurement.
{"formula": "Ti", "space_group": "P6_3/mmc", "property": "relaxed structure and ground state", "method": {"name": "revPBE", "program": "dft", "in_general": "The crystal is relaxed with density functional theory in a plane-wave PAW code, using revPBE, a GGA functional, with spin. DFT starts from a learned potential's guess (PET-MAD or PET-OMat) where that lies near the starting structure, and from the starting structure too where the guess goes far. A few collinear magnetic orders are tried wherever a moment survives, and the relaxation keeps the starting symmetry unless such an order lowers it. All this is at 0 K, for perfectly ordered crystals, without zero-point energy, spin–orbit coupling, a Hubbard U or long-range dispersion forces."}, "structure": {"cell": {"a": 2.959, "c": 4.684}, "sites": [["Ti", "2c", "1/3", "2/3", 0.25]], "relaxed_in": "revPBE", "starting_structure": "a measured one from the Crystallography Open Database", "before_relaxation": {"space_group": "P6_3/mmc", "cell": {"a": 2.95, "c": 4.686}, "sites": [["Ti", "2c", "1/3", "2/3", 0.25]]}}, "values": {"volume_Å3_per_atom": 17.76, "density_g_per_cm3": 4.48, "formation_energy_eV_per_atom": 0.0, "band_gap_eV": 0.0, "magnetic_order": "none"}, "measured": ["Measured at an unlisted temperature: a = 2.950 Å and c = 4.686 Å (Acta Geologica Sinica 87, 1275, 2013; COD 9017383). The relaxed volume is 0.6% larger."], "notes_on_the_results": {"notes": ["Relaxed Ti: space group P6_3/mmc, 2 atoms in the primitive cell, 17.76 Å³ per atom, 4.48 g/cm³", "Neighbours: Ti has 12 Ti (6 at 2.90 and 6 at 2.96 Å) [anticuboctahedron].", "Formation energy: 0.000 eV per atom, from hcp Ti (space group P6_3/mmc).", "Magnetism: no moments. No lower state came from starting with parallel or opposed spins.", "Band gap (revPBE): none, so it is a metal. The density of states at the Fermi level, averaged over about 0.1 eV, is 0.98 per eV per atom."]}, "run_times": {"this_calculation": ["revPBE single point, 6 runs: from 1 s (2 atoms, 320 k-points, spin-polarised) to 17 s (4 atoms, 882 k-points, spin-polarised, light settings) on 4 vCPUs, summing to 53 s.", "revPBE relaxation, 2 runs (2 atoms): 6 s (3,179 k-points, 6 steps) and 7 s (6,776 k-points, 3 steps) on 4 vCPUs (AMD EPYC).", "revPBE single point with band energies (2 atoms, 1,521 k-points, bands at 424 k-points): 6 s on 4 vCPUs (Intel Xeon).", "Together these used 4.8 vCPU-minutes."]}}